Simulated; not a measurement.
{"formula": "LaZnB5O10", "space_group": "P2_1/c", "property": "effective masses", "method": {"name": "r²SCAN without spin–orbit coupling or phonons, as the bare bands' conductivity masses, averaged over each edge's carriers at 300 K", "program": "The DFT code and BoltzTraP2 26.3.1"}, "notes": ["A carrier's mass is the harmonic mean over directions.", "The distance to the next band is the least at one k-point, among the states within 0.1 eV of the edge.", "A density-of-states mass gives the effective density of states at 300 K, and can lie under the conductivity mass where a band isn't parabolic.", "Values are capped at 50 mₑ. A heavier mass is only rough, and the interpolation's noise can make it far too light.", "Coordinates of k are in the reciprocal axes of the conventional cell.", "The remaining notes are on the crystal's structure and ground state.", "The gap in r²SCAN is typically 20 to 30% too narrow, by our tests."], "caution": "Some of these results are doubtful; see the notes after them.", "structure": {"cell": {"a": 8.783, "b": 7.61, "c": 12.674, "beta": 131.26}, "sites": [["La", "4e", 0.0537, 0.1842, 0.2348], ["Zn", "4e", 0.4903, 0.5877, 0.8802], ["B", "4e", 0.0957, 0.6728, 0.6103], ["B", "4e", 0.1576, 0.5945, 0.0071], ["B", "4e", 0.2683, 0.0345, 0.0521], ["B", "4e", 0.3559, 0.5832, 0.2671], ["B", "4e", 0.4888, 0.1847, 0.9156], ["O", "4e", 0.0306, 0.7202, 0.9916], ["O", "4e", 0.085, 0.108, 0.9152], ["O", "4e", 0.1207, 0.5391, 0.8915], ["O", "4e", 0.2146, 0.7195, 0.2397], ["O", "4e", 0.2281, 0.5224, 0.6433], ["O", "4e", 0.3184, 0.6253, 0.5098], ["O", "4e", 0.3221, 0.5373, 0.1384], ["O", "4e", 0.3273, 0.0805, 0.8136], ["O", "4e", 0.4389, 0.1531, 0.4328], ["O", "4e", 0.44, 0.1545, 0.1276]], "relaxed_in": "r²SCAN", "starting_structure": "a measured one from the Crystallography Open Database"}, "values": {"electron_mass_mₑ": "over 50", "electron_masses_by_direction_mₑ": {"along b": 22, "along c": "over 50", "normal to the bc plane": "over 50"}, "electron_density_of_states_mass_mₑ": 28, "effective_density_of_conduction_states_at_300_K_per_cm3": 3.7e+21, "conduction_bottom_at": "zone-boundary point k = (0.5, 0, 0)", "distance_to_the_next_conduction_band_eV": 0.0, "hole_mass_mₑ": 15, "hole_masses_by_direction_mₑ": {"along b": 11, "at 5° from the normal to the bc plane": 14, "at 5° from c": 30}, "hole_density_of_states_mass_mₑ": 13, "effective_density_of_valence_states_at_300_K_per_cm3": 1.1e+21, "valence_top_at": "zone-boundary point k = (0.5, 0.5, 0)", "distance_to_the_next_valence_band_eV": 0.0}, "ground_state": {"method": "r²SCAN", "program": "dft", "energy_above_hull_meV_per_atom": 0, "magnetic_order": "none"}, "notes_on_the_results": {"notes": ["Electrons, whose edge lies at the zone-boundary point k = (0.5, 0, 0): 22.5 mₑ along b, 220 along c and 950 normal to the bc plane, with a harmonic mean of 60. Their density-of-states mass, with all bands and valleys, is 27.9 mₑ. At the edge's own wavevector, the next band lies 0.01 eV higher. Among the states within 0.1 eV of the edge, that vertical distance falls to zero.", "Two bands meet at the valence top.", "HSE06 puts the conduction bottom at Γ, so the electrons' masses may differ from these."], "on_the_method": {"known_error": "We have no test on bands as narrow as its electrons' and holes', whose masses depend strongly on the functional, and whose real carriers often hop as small polarons."}}, "run_times": {"this_property": ["r²SCAN single point with band energies, 6 runs (68 atoms, 3×3×3 k-mesh): from 12 s (bands at 1 k-point) to 2.8 min (bands at 320 k-points) on 16 vCPUs (AMD EPYC), summing to 8.3 min.", "BoltzTraP2, band interpolation and Boltzmann transport (68 atoms, 41 bands, 215 irreducible k-points): 11 s on 4 vCPUs (AMD EPYC).", "Together these used 2.2 vCPU-hours."]}}